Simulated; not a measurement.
{"formula": "Rh2Te2IBr", "space_group": "Cm", "property": "refractive index and optical absorption", "method": {"name": "r²SCAN+rVV10 by independent particles, moved to HSE06's gap, without excitons, local fields, phonons or spin–orbit coupling", "program": "dft", "known_error": "In our tests on 54 crystals with direct gaps over 1.2 eV, it missed the refractive index measured below the gap by 3% on average, while Abbe numbers were about a quarter too high, and absorption near the edge was often only half the measured."}, "notes": ["Local fields would lower the index and the absorption most for light polarised perpendicular to its layers. In our tests on four layered semiconductors, that index less the one within the layers was 0.2 to 0.6 too high, so a large birefringence may be half the real one, and a small one many times too small or of the wrong sign. If p, d or f levels of Te and I form a band edge, spin–orbit coupling mixes them, which can brighten a weak or forbidden transition, though not one that parity forbids, and can shrink the spread between polarisations.", "The onsets share the error of HSE06's gap. In our tests on 13 compounds of Ru, Rh or Os without moments, to which it gave under 2.3 eV, HSE06's gap was always wider than the measured one, by 0.35 eV on average.", "Coordinates of k are in the reciprocal axes of the conventional cell.", "The remaining notes are on the crystal's structure and ground state.", "With spin–orbit coupling a gap in r²SCAN+rVV10 is usually too narrow, so it needn't be nearer the real one than the gap without."], "caution": "Some of these results are doubtful; see the notes after them.", "values": {"refractive_index_at_long_wavelengths": 3.45, "electronic_permittivity": 11.9, "refractive_index_at_589_nm": 4.46, "refractive_index_at_589_nm_by_polarisation": {"nearly perpendicular to the bc plane": 3.77, "at 9° from c": 4.65, "along b": 4.94}, "birefringence_at_long_wavelengths": 0.486, "birefringence_at_589_nm": 1.171, "abbe_number": null, "onset_of_direct_absorption_at_1_per_μm_eV": 1.43, "onset_above_band_gap_eV": 0.23, "onset_of_direct_absorption_at_10_per_μm_eV": 1.83, "direct_absorption_at_589_nm_per_μm": 26, "efficiency_of_an_ideal_solar_cell_0.5_μm_thick_by_direct_absorption_percent": 27.3}, "structure": {"cell": {"a": 14.212, "b": 3.803, "c": 6.88, "beta": 121.04}, "sites": [["Rh", "2a", 0, 0, 0], ["Rh", "2a", 0.5003, 0, 0.4924], ["Te", "2a", 0.1064, 0, 0.4357], ["Te", "2a", 0.3904, 0, 0.051], ["I", "2a", 0.6288, 0, 0.9579], ["Br", "2a", 0.8819, 0, 0.5456]], "relaxed_in": "r²SCAN+rVV10", "starting_structure": "a calculated one from the Open Quantum Materials Database"}, "ground_state": {"method": "r²SCAN+rVV10", "program": "dft", "energy_above_hull_meV_per_atom": 9, "magnetic_order": "none"}, "notes_on_the_results": {"notes": ["Every transition is moved up by 0.57 eV, which makes the least direct gap 1.24 eV, as in HSE06. The band gap in HSE06 is 1.20 eV, and without phonons nothing is absorbed between the two.", "The transition across r²SCAN+rVV10's least direct gap, at the zone-boundary point k = (0, 0, 0.5), is weak: its Kane energy 2|p|²/m is 0.19 eV, as a mean over polarisations. The first transition at that point whose mean Kane energy is 1 eV or more lies 1.00 eV higher.", "Some polarisation reaches 1 per μm at 1.41 eV, and at 1.50 eV all of them do, a spread of 0.09 eV. The first polarisation lies at 12° from c and the last along b, 90° apart.", "Up to 8 eV, the mean ε₂, smoothed by 0.1 eV, has peaks of 15 at 2.6 eV and 5.7 at 6.6 eV.", "Light of 589 nm lies above the direct gap, so the index there is the real part of a complex one, which we haven't tested and which can change fast with the wavelength. The mean index doesn't rise from 656 nm to 486, where it is 4.59 and 3.87, so it has no Abbe number.", "Sunlight (AM1.5G) offers 39.9 mA/cm² above the band gap of 1.20 eV, of which a film 500 nm thick on a mirror, with no reflection at its front, absorbs 32.8. With only the radiative loss of a perfect absorber with that gap, a film's efficiency would be 27.3%.", "Spin–orbit coupling, which is left out, narrows the least direct gap by 0.15 eV, and may move the onsets by as much.", "The remaining notes are on the crystal's structure and ground state.", "In our tests on compounds of Rh, Ir, Pd, Pt or Au with oxygen or a halogen, so narrow a gap in r²SCAN+rVV10 was typically 45 to 65% narrower than HSE06's, which may itself be too wide."]}, "run_times": {"this_property": ["HSE06 single point with band energies (6 atoms, 108 k-points, bands at 7 k-points): 19 s on 16 vCPUs (AMD EPYC).", "r²SCAN+rVV10 single point with independent-particle optics (6 atoms, 200 k-points, 100-point k-mesh for the optics, 85 bands, k·p interpolation between the k-points): 55 s on 4 vCPUs (AMD EPYC).", "r²SCAN+rVV10 single point with independent-particle optics (6 atoms, 200 k-points, 1 k-point for the optics, 20 empty bands): 40 s on 4 vCPUs (AMD EPYC).", "Together these used 11 vCPU-minutes."]}}